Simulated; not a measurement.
{"film": "amorphous In–Zn oxide (In:Zn = 5:1)", "defect": "one H in an oxygen vacancy", "method": "Plane-wave PAW DFT in VASP 6.6.1, with the potentials In_d, Ga_d_GW, Zn, O and H, at 450 eV, in a periodic amorphous cell of about 72 metal atoms, made self-consistent at the one k-point (¼, ¼, ¼). Each run begins with a rough one in PBEsol, which in a charged cell gives a BRMIX warning, as it starts from neutral atoms. Every run is a single point at a structure that r²SCAN relaxed in our DFT code, in a cell that a learned potential had quenched. A defect's structure is a minimum from a search about one site. It needn't be the lowest there, nor its charge the stable one. The cell has one defect for about 100 O, and a uniform background cancels any charge. Its O are matched to the perfect film's by the least movement, which also names any vacant site, and a distance from the defect is from the nearest of that site and its H. r²SCAN and LAK are meta-GGAs, and HSE06 is a screened hybrid. A hyperfine coupling, as ESR or ENDOR sees it, is between the cell's one unpaired electron and a nucleus, with the atoms at rest, scalar relativity and no spin–orbit coupling. It has an isotropic (Fermi contact) part and a dipolar one, and its principal values include both. The core's polarisation is included for O, and left out for the metals. The nuclear g-factors are 5.586 for ¹H, −0.758 for ¹⁷O, 1.231 for ¹¹⁵In, 1.344 for ⁶⁹Ga and 0.350 for ⁶⁷Zn, from PySCF's table. An atom's spin is that within its own sphere, so the atoms' spins add up to less than one, and H's small sphere holds only about 37% of a neutral H atom's. The spread is the share of the atoms over which the spin lies, by the participation ratio of their spins' sizes. The pattern's standard deviation is that in field of all the ESR lines together, resolved splittings included, from the couplings of all the cell's In, Ga and H, taken as those isotopes, over all directions, at a g of 2 and in a much greater field. It isn't one line's width, and where one nucleus gives most of it, ESR may see separate lines. In, Ga and Zn count as bonded to O within 2.65, 2.35 and 2.5 Å, and to H within 2.45, 2.2 and 2.25, and H to O within 1.3.", "film's_making": "The film is modelled by 7 cubic, periodic and stoichiometric cells of 174 atoms, with no surface and no hydrogen of their own. A learned potential cooled each from a melt, at 30 K/ps from 1,900 to 700 K, at no pressure. Most compositions were cooled more slowly, but those like this one then tend to crystallise. 1 more of this film's cells was dropped for beginning to crystallise. r²SCAN relaxed the cells to zero pressure, though a cube keeps a shear stress of about 1 GPa, and aged them: it put a vacancy (neutral, and +2) or a proton at each O, or a hydride beside each metal atom, relaxed, undid that and relaxed again, and kept any form that was over 0.04 eV lower with no O–O or metal–metal bond. A wider search can still find lower ones. A sputtered or ALD film isn't made so, and its structure may differ.", "known_errors": "Such a form is almost never the stable one, and many sites have none. Of about 2,100, 99% lay over the mean of the two neighbouring charges in HSE06, and a neutral H atom by 1.7 to 3.2 eV. In eight small radicals in r²SCAN, each element's largest principal values were on average within 3% of those of PySCF with all electrons. In another, whose spin lies in a p orbital of O, r²SCAN's isotropic part there was 50% too large, and HSE06's 4%. At a Zn with spin in its d shell, the core's term that is left out can exceed the isotropic coupling. In six defects' cells in r²SCAN, four k-points moved the largest isotropic coupling by at most 3%, though in three the gap closed, so a larger cell, which wasn't tried, might not hold the electron so. LAK's and HSE06's values are at r²SCAN's structure, and would differ at their own. No second code has repeated a film.", "lab_check": "Against the largest principal values at ten nuclei, of interstitial Zn in ZnSe, H in CaF₂, muonium in MgO and the radicals ZnH, GaO and InO, HSE06's median miss was 5%, with eight within 30%, which passes our bars of 15% and three quarters. r²SCAN's was 5%, and LAK's 6%. But the only Ga and In among them, in GaO and InO, were 46 and 68% too small in HSE06, 30 and 44% in r²SCAN, and 10 and 12% in LAK. We found no measured coupling of a vacancy, or in a film.", "series": "Hyperfine couplings: single H atoms in oxygen vacancies in amorphous In–Zn oxide (In:Zn = 5:1)", "cell": {"name": "cell 7, site 89", "atoms_with_no_defect": "In60 Zn12 O102", "side_Å": 13.26, "film's_density_g/cm³": 6.63}, "charge": "0", "hydrogen_is": "H on metal", "metals_about_the_vacant_site_in_the_perfect_film": "In4", "atoms_within_4_Å_of_the_defect_or_described_below,_by_their_numbers_in_this_cell,_xyz_in_Å": "the vacant site: -0.27 0.63 0.32; H 173: 0.00 0.00 0.00; In 4: 1.45 1.15 0.44; In 18: -1.10 -0.63 -1.50; O 127: -2.16 1.18 -0.89; O 110: 0.36 2.93 0.81; O 144: 2.30 -0.68 1.26; In 30: -1.20 0.91 2.85; In 17: -1.73 2.96 0.36; In 55: 1.41 -2.42 0.40; O 83: -0.37 -2.74 -0.65; O 143: 0.66 -0.85 -2.71; O 148: 2.17 1.43 -1.49; O 153: -2.51 -0.54 1.97; O 120: 0.04 -2.37 2.07; O 87: -2.78 -1.55 -0.48; In 8: -1.77 -2.56 1.05; O 157: -2.26 2.56 2.29; Zn 63: -3.65 0.10 0.22; Zn 70: 1.07 2.03 -2.95; In 29: 1.18 -1.27 3.34; O 138: 2.67 -2.32 -1.33; In 53: 2.93 -0.40 -2.40; O 103: 3.47 1.74 0.76; In 23: -1.97 4.19 5.31; O 97: -1.30 0.65 4.88", "about_this_form": ["In r²SCAN this form's highest filled level lies over the conduction edge or within 0.3 eV of it, so in a larger cell the band may take its electrons."], "electrons": "one more than O²⁻, OH⁻, H⁻ and H₂ need", "spin's_spread": {"r²SCAN": 0.047, "LAK": 0.04, "HSE06": 0.037}, "atom_with_the_most_spin_in_its_sphere": {"r²SCAN": "In 30", "LAK": "In 30", "HSE06": "In 30"}, "nuclei,_which_are_any_H_and_the_atoms_with_the_most_spin_or_contact_density": [{"nucleus": "¹H of atom 173", "neighbours_(and_how_many_O_each_metal_has)": "In at 1.91 Å (4 O), In at 1.96 Å (5 O); nearest O at 2.62 and 2.71 Å", "spin_in_s,_p_and_d": {"r²SCAN": "0.017 0.000 0.000", "LAK": "0.016 0.000 0.000", "HSE06": "0.014 0.000 0.000"}, "isotropic_coupling_MHz": {"r²SCAN": 67.0, "LAK": 62.6, "HSE06": 55.9}, "principal_values_MHz": {"r²SCAN": [64.8, 65.0, 71.3], "LAK": [60.3, 60.4, 67.1], "HSE06": [53.3, 53.5, 60.9]}}, {"nucleus": "¹¹⁵In of atom 30", "neighbours": "O at 2.04, 2.04 and 2.15 Å; nearest metal Zn at 3.13 Å", "from_the_defect_Å": 2.71, "in_the_perfect_film": "O at 2.10, 2.12, 2.15, 2.17, 2.21 and 2.47 Å; nearest metal In at 3.08 Å", "moved_from_there_Å": 0.68, "spin_in_s,_p_and_d": {"r²SCAN": "0.108 0.090 0.002", "LAK": "0.120 0.104 -0.002", "HSE06": "0.128 0.091 0.004"}, "isotropic_coupling_MHz": {"r²SCAN": 3368, "LAK": 3630, "HSE06": 3611}, "principal_values_MHz": {"r²SCAN": [3276, 3277, 3551], "LAK": [3526, 3528, 3836], "HSE06": [3511, 3512, 3811]}}, {"nucleus": "¹⁷O of atom 97", "neighbours_(and_how_many_O_each_metal_has)": "In at 2.04 Å (3 O), In at 2.07 Å (6 O), In at 2.17 Å (6 O)", "from_the_defect_Å": 4.67, "in_the_perfect_film": "In at 2.12 Å (6 O), In at 2.15 Å (6 O), In at 2.18 Å (6 O), In at 2.38 Å (5 O)", "moved_from_there_Å": 0.97, "spin_in_s,_p_and_d": {"r²SCAN": "0.004 0.059 0.000", "LAK": "0.004 0.061 0.000", "HSE06": "0.004 0.062 0.000"}, "isotropic_coupling_MHz": {"r²SCAN": -31.6, "LAK": -33.0, "HSE06": -33.3}, "principal_values_MHz": {"r²SCAN": [-20.0, -20.0, -54.9], "LAK": [-21.6, -21.8, -55.6], "HSE06": [-20.9, -21.1, -58.1]}}, {"nucleus": "¹⁷O of atom 153", "neighbours_(and_how_many_O_each_metal_has)": "In at 2.14 Å (5 O), In at 2.15 Å (3 O), Zn at 2.19 Å (5 O), In at 2.34 Å (6 O)", "from_the_defect_Å": 3.02, "in_the_perfect_film": "In at 2.10 Å (6 O), In at 2.11 Å (5 O), Zn at 2.13 Å (5 O), In at 2.28 Å (6 O)", "moved_from_there_Å": 0.18, "spin_in_s,_p_and_d": {"r²SCAN": "0.004 0.042 0.000", "LAK": "0.004 0.045 0.000", "HSE06": "0.004 0.042 0.000"}, "isotropic_coupling_MHz": {"r²SCAN": -33.3, "LAK": -35.9, "HSE06": -35.3}, "principal_values_MHz": {"r²SCAN": [-25.0, -25.1, -49.8], "LAK": [-27.5, -27.8, -52.5], "HSE06": [-26.7, -27.0, -52.3]}}, {"nucleus": "¹¹⁵In of atom 29", "neighbours": "O at 2.03, 2.04, 2.11, 2.24 and 2.44 Å; nearest metal In at 3.00 Å", "from_the_defect_Å": 3.77, "in_the_perfect_film": "O at 2.05, 2.07, 2.07, 2.10 and 2.38 Å; nearest metal In at 3.06 Å", "moved_from_there_Å": 0.61, "spin_in_s,_p_and_d": {"r²SCAN": "0.002 0.005 0.009", "LAK": "0.000 0.004 0.009", "HSE06": "0.003 0.006 0.009"}, "isotropic_coupling_MHz": {"r²SCAN": 62.2, "LAK": 5.4, "HSE06": 69.2}, "principal_values_MHz": {"r²SCAN": [48.9, 53.6, 83.9], "LAK": [-4.9, -8.4, 29.6], "HSE06": [55.1, 58.3, 94.1]}}, {"nucleus": "¹¹⁵In of atom 18", "neighbours": "O at 2.15, 2.15, 2.18, 2.18 and 2.39 Å; H at 1.96 Å; nearest metal Zn at 2.87 Å", "from_the_defect_Å": 1.96, "in_the_perfect_film": "O at 2.11, 2.13, 2.15, 2.25, 2.29 and 2.38 Å; nearest metal Zn at 2.91 Å", "moved_from_there_Å": 0.07, "spin_in_s,_p_and_d": {"r²SCAN": "0.002 0.004 0.003", "LAK": "0.002 0.004 0.003", "HSE06": "0.002 0.004 0.003"}, "isotropic_coupling_MHz": {"r²SCAN": 52.3, "LAK": 50.6, "HSE06": 58.4}, "principal_values_MHz": {"r²SCAN": [45.7, 46.9, 64.2], "LAK": [44.1, 45.0, 62.8], "HSE06": [51.9, 52.8, 70.6]}}, {"nucleus": "¹¹⁵In of atom 23", "neighbours": "O at 2.15, 2.21, 2.21, 2.25, 2.28 and 2.32 Å; nearest metal Zn at 3.23 Å", "from_the_defect_Å": 6.36, "in_the_perfect_film": "O at 2.05, 2.12, 2.14, 2.16 and 2.22 Å; nearest metal Zn at 3.08 Å", "moved_from_there_Å": 0.37, "spin_in_s,_p_and_d": {"r²SCAN": "0.002 0.001 0.000", "LAK": "0.002 0.001 0.000", "HSE06": "0.002 0.001 0.000"}, "isotropic_coupling_MHz": {"r²SCAN": 65.4, "LAK": 45.1, "HSE06": 54.6}, "principal_values_MHz": {"r²SCAN": [64.1, 64.1, 68.0], "LAK": [43.7, 43.7, 47.8], "HSE06": [53.2, 53.2, 57.4]}}], "ESR_pattern's_standard_deviation_mT": {"whole": {"r²SCAN": 346.3, "LAK": 373.0, "HSE06": 371.1}, "without_the_nucleus_that_adds_most": {"r²SCAN": 16.5, "LAK": 12.3, "HSE06": 14.3}}, "run_times": ["r²SCAN single point with spin, and hyperfine couplings, in VASP (174 atoms): 1,803 s on 16 vCPUs (Intel Xeon).", "LAK single point with spin, and hyperfine couplings, in VASP (174 atoms): 2,339 s on 16 vCPUs (AMD EPYC).", "HSE06 single point with spin, and hyperfine couplings, in VASP (174 atoms): 4,023 s on 32 vCPUs (AMD EPYC)."]}